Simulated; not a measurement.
{"formula": "Cr4GaC2As", "space_group": "P-6m2", "property": "Bader charges", "method": {"name": "r²SCAN, with Bader's analysis of the density", "program": "our DFT code", "known_error": "In our tests on over 100 crystals, our DFT code's and VASP's mean charges of an element differed by 0.01 e in the median, and by about 0.3 e at most, in perchlorates, where our DFT code's match a calculation with all the electrons."}, "notes": ["Sites are numbered by element in the order of the structure's list, and are given only where an element's atoms differ by 0.05 e or more.", "A Bader charge is not an oxidation state: in a salt it's usually smaller, and in an alloy it also counts how the atoms share the space.", "Our own script averages the atoms' charges, and gives any maximum of the density on a bond between two like atoms of a non-metal or metalloid to those atoms.", "Electrons between the atoms, as in an electride, count as an atom's unless the density has a maximum there.", "The remaining notes are on the crystal's structure and ground state.", "r²SCAN puts the magnetic metals Cr, Fe and Co too low in energy beside many of their compounds, so one that has been made can seem unstable, most of all where that element is among its competing phases.", "r²SCAN can give a metal moments that are too large, or that the real one lacks, and can choose the wrong order."], "structure": {"cell": {"a": 3.055, "c": 11.832}, "sites": [["Cr", "2g", 0, 0, 0.3455], ["Cr", "2h", "1/3", "2/3", 0.1742], ["Ga", "1a", 0, 0, 0], ["C", "2i", "2/3", "1/3", 0.2581], ["As", "1d", "1/3", "2/3", 0.5]], "relaxed_in": "r²SCAN", "starting_structure": "a calculated one from the Open Quantum Materials Database"}, "values": {"mean_charges_e": {"Cr": 1.1, "Ga": -0.45, "C": -1.58, "As": -0.79}, "charges_of_unlike_sites_e": {"Cr1": 1.17, "Cr2": 1.03}, "mean_basin_volumes_Å3": {"Cr": 9.4, "Ga": 18.6, "C": 10.6, "As": 18.2}}, "ground_state": {"method": "r²SCAN", "program": "our DFT code", "energy_above_hull_meV_per_atom": 54, "magnetic_order": "ferrimagnetic"}, "run_times": {"this_property": ["Our DFT code, r²SCAN single point with Bader charges (8 atoms, 1,280 k-points, spin-polarised): 86 s on 4 vCPUs (AMD EPYC)."]}}